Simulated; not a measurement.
{"formula": "La2PtCu4Ge3", "space_group": "P-4m2", "property": "electric field gradients and quadrupole couplings", "method": {"name": "r²SCAN", "program": "dft", "known_error": "These runs use's own PAW data, which differ from the ground state's."}, "notes": ["The gradients are for atoms at rest. Vzz is the tensor's principal value of largest size. A coupling is the size of eQVzz/h, for the isotope's tabulated quadrupole moment Q (Stone, IAEA, INDC(NDS)-0833, 2021). A site's number counts its element's sites in the structure's order.", "Spin–orbit coupling is left out, which can move the gradients at and beside Pt. In our tests it moved some heavy elements' by next to nothing, and Bi's in Bi₂Se₃ by over half.", "We haven't compared a gradient at Pt with measurement, so the known error doesn't cover it."], "caution": "Some of these results are doubtful; see the notes after them.", "structure": {"cell": {"a": 4.261, "c": 9.961}, "sites": [["La", "2g", 0, 0.5, 0.2503], ["Pt", "1a", 0, 0, 0], ["Cu", "1c", 0.5, 0.5, 0.5], ["Cu", "1d", 0, 0, 0.5], ["Cu", "2g", 0, 0.5, 0.867], ["Ge", "1b", 0.5, 0.5, 0], ["Ge", "2g", 0, 0.5, 0.6265]], "relaxed_in": "r²SCAN", "starting_structure": "a calculated one from the Alexandria database"}, "values": {"sites": {"La": {"Vzz_1e21_V_per_m2": -1.85, "asymmetry": 0.95, "isotope": "139La", "quadrupole_coupling_size_MHz": 9.23, "highest_NQR_line_MHz": 1.78}, "Pt": {"Vzz_1e21_V_per_m2": 19.4, "asymmetry": 0.0, "Vzz_axis": "along c"}, "Cu1": {"Vzz_1e21_V_per_m2": -0.41, "asymmetry": 0.0, "isotope": "63Cu", "quadrupole_coupling_size_MHz": 2.16, "highest_NQR_line_MHz": 1.08}, "Cu2": {"Vzz_1e21_V_per_m2": -0.05, "asymmetry": 0.0, "isotope": "63Cu", "quadrupole_coupling_size_MHz": 0.283, "highest_NQR_line_MHz": 0.142}, "Cu3": {"Vzz_1e21_V_per_m2": 1.65, "asymmetry": 0.75, "isotope": "63Cu", "quadrupole_coupling_size_MHz": 8.79, "highest_NQR_line_MHz": 4.79}, "Ge1": {"Vzz_1e21_V_per_m2": -9.84, "asymmetry": 0.0, "isotope": "73Ge", "quadrupole_coupling_size_MHz": 46.6, "highest_NQR_line_MHz": 7.77}, "Ge2": {"Vzz_1e21_V_per_m2": 2.13, "asymmetry": 0.03, "isotope": "73Ge", "quadrupole_coupling_size_MHz": 10.1, "highest_NQR_line_MHz": 1.68}}}, "ground_state": {"method": "r²SCAN", "program": "dft", "energy_above_hull_meV_per_atom": 84, "magnetic_order": "none"}, "notes_on_the_results": {"notes": ["By Löwdin's projections in the DFT code, Pt's d orbitals hold 9.15 electrons, and dxy + dx²−y² − (dxz + dyz)/2 − dz² is −0.01, with z along the axis of Vzz. These counts move charge from anions to cations, so they compare only between sites with like neighbours, and to about 0.03 electron. A positive imbalance makes Vzz more positive, but uneven p orbitals, which aren't counted, often outweigh it.", "The gradient at Pt is what is left of large parts that cancel.", "At La, Cu1, Cu2, Cu3, Ge1 and Ge2, a coarser mesh of k-points may change the gradient by up to a quarter, or by 0.04 × 10²¹ V/m² where it is small.", "Where the asymmetry is near 1, Vzz's sign and axis say little."]}, "run_times": {"this_property": ["r²SCAN single point with electric field gradients (10 atoms, 2,250 k-points): 3.0 min on 4 vCPUs (Intel Xeon).", "r²SCAN single point with electric field gradients on a coarser k-mesh as a check (10 atoms, 1,024 k-points): 2.5 min on 4 vCPUs (Intel Xeon).", "r²SCAN single point (10 atoms, 486 k-points): 1.7 min on 4 vCPUs (Intel Xeon).", "Together these used 29 vCPU-minutes."]}}